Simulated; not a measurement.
{"formula": "MgPd4Sb", "space_group": "C2/m", "property": "relaxed structure and formation energy", "method": {"name": "r²SCAN", "program": "dft", "known_error": "On alloys and other crystals with few anions or none in our tests, it missed measured formation enthalpies by 0.05 eV per atom and volumes by 1.5% on average. Its competing phases and elements may have used any of our builds. Put on one zero, their energies agreed within 0.13 meV per atom in nine of ten, but about one magnetic run in fifty ended in another state."}, "notes": ["A learned potential took the relaxation's first steps, and DFT finished it. No distortion of lower symmetry was looked for, except any that an order of spins or orbitals brings, so the crystal may be unstable against one.", "The values with spin–orbit coupling rest on a further run, with no atom moved. All the others leave it out.", "The hull is built from a list of measured and predicted phases of these elements, in the same method. Most of those were relaxed by a learned potential and then loosely by DFT, which in a few left the potential's cell as it was.", "In our tests the cohesive energies of 22 transition metals missed by 0.4 eV per atom on average, and a compound carries its elements' errors in proportion.", "The states at the Fermi level are averaged over about 0.1 eV.", "A label such as Pd1 counts that element's sites, in the structure's order.", "The formation energy is relative to hcp Mg, fcc Pd (ferromagnetic in r²SCAN, unlike the real metal; the moments lower that metal by about 10 meV per Pd atom) and rhombohedral Sb.", "Our list of phases has no other structure of this formula, so none was compared."], "structure": {"cell": {"a": 9.33, "b": 3.705, "c": 5.914, "beta": 108.83}, "sites": [["Mg", "2a", 0, 0, 0], ["Pd", "4i", 0.3346, 0, 0.1685], ["Pd", "4i", 0.3417, 0, 0.6726], ["Sb", "2c", 0, 0, 0.5]], "relaxed_in": "r²SCAN", "before_relaxation": {"source": "a calculated one from the Alexandria database", "space_group": "C2/m", "cell": {"a": 9.441, "b": 3.731, "c": 5.962, "beta": 109}, "sites": [["Mg", "2a", 0, 0, 0], ["Pd", "4i", 0.335, 0, 0.1683], ["Pd", "4i", 0.3415, 0, 0.672], ["Sb", "2c", 0, 0, 0.5]]}}, "values": {"formation_energy_eV_per_atom": -0.484, "energy_above_hull_meV_per_atom": 85, "cohesive_energy_eV_per_atom": 3.93, "band_gap_eV": 0.0, "states_at_fermi_level_per_eV_per_atom": 0.43, "unenhanced_sommerfeld_coefficient_mJ_per_K2_per_mol_of_atoms": 1.03, "density_g_per_cm3": 9.81, "volume_Å3_per_atom": 16.13, "magnetic_order": "none", "formation_energy_with_spin_orbit_eV_per_atom": -0.477, "band_gap_with_spin_orbit_eV": 0.0, "states_at_fermi_level_with_spin_orbit_per_eV_per_atom": 0.44, "dimensions_of_bonding": 3, "is_polar": false, "nearest_neighbours_Å": {"Mg–Pd": 2.74, "Pd–Sb": 2.76}, "neighbours": {"Mg": "10 Pd (4 at 2.74, 4 at 2.79 and 2 at 2.95 Å) and 2 Sb at 2.96 Å [cuboctahedron]", "Pd1": "2 Sb at 2.78 Å, 3 Mg (2 at 2.79 and 1 at 2.95 Å) and 7 Pd at 2.80 to 2.96 Å", "Pd2": "2 Mg at 2.74 Å, 3 Sb (2 at 2.76 and 1 at 3.02 Å) and 7 Pd at 2.83 to 2.96 Å [cuboctahedron]", "Sb": "10 Pd (4 at 2.76, 4 at 2.78 and 2 at 3.02 Å) and 2 Mg at 2.96 Å [cuboctahedron]"}, "shortest_distances_of_other_pairs_Å": {"Mg–Mg": 3.71, "Sb–Sb": 3.71}, "lowest_mixture_of_other_formulas": [{"formula": "Mg2Pd5Sb", "space_group": "Pbam", "share_of_atoms": 0.622, "formation_energy_eV_per_atom": -0.639, "structure_is_from": "Alexandria"}, {"formula": "Pd20Sb7", "space_group": "R-3", "share_of_atoms": 0.3, "formation_energy_eV_per_atom": -0.439, "structure_is_from": "the Materials Project"}, {"formula": "MgPd5Sb", "space_group": "P4/mmm", "share_of_atoms": 0.078, "formation_energy_eV_per_atom": -0.508, "structure_is_by_analogy": true}], "energy_above_that_mixture_meV_per_atom": 85}, "notes_on_the_results": {"notes": ["No lower state came from starting with parallel spins."]}, "run_times": {"relaxation_and_ground_state": ["The learned potential PET-MAD, first guess at the structure, which DFT may not use (6 atoms): 19 s on 4 vCPUs (AMD EPYC).", "r²SCAN single point, 5 runs (6 atoms): from 12 s (100 k-points, spin-polarised) to 37 s (972 k-points) on 4 vCPUs (Intel Xeon), summing to 2.1 min.", "r²SCAN relaxation, 2 runs (6 atoms): 15 s (450 k-points, 6 steps) and 15 s (972 k-points, 4 steps) on 16 vCPUs (Intel Xeon).", "r²SCAN single point with band energies (6 atoms, 525 k-points, bands at 577 k-points): 18 s on 16 vCPUs (Intel Xeon).", "r²SCAN single point with density of states (6 atoms, 240 k-points, 1,920-point k-mesh for the density of states): 9 s on 16 vCPUs (Intel Xeon).", "r²SCAN+SOC single point with density of states (6 atoms, 240 k-points, 1,920-point k-mesh for the density of states): 37 s on 16 vCPUs (Intel Xeon).", "Together these used 35 vCPU-minutes."]}}